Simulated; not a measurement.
{"formula": "MgZrBi", "space_group": "P4/nmm", "property": "optical response and colour of a metal", "method": {"name": "r²SCAN", "program": "dft", "known_error": "In our tests on 21 metals, its reflectance near 633 nm missed the measured one by 4 percentage points in the median, but by 19 to 28 in copper, TiN and AuAl₂, and in an earlier test by 38 in VN."}, "notes": ["The spectrum is that of independent particles, without local fields or spin–orbit coupling. The free electrons' damping isn't calculated, but taken as 0.1 eV. The transitions between bands are smeared by 0.1 eV, and their lifetimes, which would smooth peaks and dips, are left out.", "A reflectance is a flat surface's at normal incidence, and the colour is that of its mirror reflection in daylight. They and ε are means over polarisations. The film is free-standing and has that mean ε, and the sunlight is AM1.5G. The sphere is far smaller than the wavelength, and a value for a range is a mean over photon energy.", "The lowest plasmon is taken as the first energy at which ε₁ rises through zero with an ε₂ under 2, or under 5 if that zero is sharp. The strongest peak of energy loss can lie far higher. Over 8 eV ε₁ often grazes zero, so the plasmon can be many eV wide, and another zero could have counted. Its energy hasn't been tested against measurement."], "structure": {"origin_choice": 2, "cell": {"a": 4.405, "c": 7.555}, "sites": [["Mg", "2c", 0.25, 0.25, 0.3106], ["Zr", "2a", 0.75, 0.25, 0], ["Bi", "2c", 0.25, 0.25, 0.7045]], "relaxed_in": "r²SCAN", "starting_structure": "a calculated one from the Alexandria database"}, "values": {"unscreened_plasma_energy_of_free_electrons_eV": 2.89, "least_unscreened_plasma_energy_over_polarisations_eV": 0.67, "polarisation_of_plasmon_and_onset": "across c", "lowest_plasmon_eV": 15.41, "interband_onset_eV": null, "reflectance_percent": {"450 nm": 52, "550 nm": 48, "633 nm": 48, "650 nm": 48}, "permittivity_at_633_nm": {"ε1": 19, "ε2": 18}, "interband_ε2": {"0.5 eV": 2.1, "0.75 eV": 2.7, "1 eV": 4.5, "1.25 eV": 4.6, "1.5 eV": 6.6, "2 eV": 18, "3 eV": 20, "5 eV": 11}, "colour_CIELAB": {"L*": 75, "a*": 1, "b*": -3, "C*": 4}, "sunlight_absorbed_by_an_opaque_piece_percent": 55, "daylight_through_a_10_nm_film_percent": 20, "width_of_hyperbolic_range_eV": 0.34, "absorption_of_a_small_sphere_in_water_um2_per_um3": {"400 to 700 nm": 7.6, "700 to 1350 nm": 2.0}, "mean_interband_ε2_from_800_to_2500_nm": 4.1}, "ground_state": {"method": "r²SCAN", "program": "dft", "energy_above_hull_meV_per_atom": 0, "magnetic_order": "none"}, "notes_on_the_results": {"notes": ["The free electrons' plasma energy is 2.89 eV (3.5 across c and 0.7 along c). The plasmon is given for light polarised across c, where the crystal conducts best. That polarisation's ε₁ first rises through zero at 0.76 eV, but with an ε₂ of 6.1 that is too damped to count as a plasmon. The lowest zero that is sharp, or has little loss, is the plasmon at 15.41 eV.", "Up to 8 eV, the mean ε₂ of the transitions between bands has a local peak of 25 at 2.7 eV. For light polarised across c, the ε₂ of the transitions between bands is already over 1 at 0.3 eV, the lowest energy that is looked at, so no onset is given. A clear window, in which it stays under 1 just above the plasmon, is looked for only where the plasmon lies under 5 eV.", "Between 0.5 and 5 eV, a small sphere of it in water absorbs with its most prominent peak at 0.72 eV, where its cross-section for each volume is 7.6 μm² per μm³ and ε is −2.4 + 6.6i for the polarisation that absorbs most. By 5 eV that cross-section has risen further, to 48. The sphere's plasmon needs ε₁ near −3.5 and a small ε₂.", "From 0.3 eV, the lowest energy that is looked at, to 0.64 eV the crystal is hyperbolic: ε₁ is negative for one polarisation and positive for another, and in both larger in size than ε₂. The loss matters least at 0.38 eV, where ε is −59 + 23i across c and 15 + 1.6i along c. Its upper end is set by the negative ε₁, and just beyond it ε is −7.5 + 7.6i across c."]}, "run_times": {"this_property": ["r²SCAN single point with independent-particle optics (6 atoms, 392 k-points, 196-point k-mesh for the optics, 90 bands, k·p interpolation between the k-points): 38 s on 4 vCPUs (AMD EPYC)."]}}